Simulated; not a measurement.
{"formula": "FeTaSe3", "space_group": "P2_1/m", "property": "one free layer's structure and bands, and the energy to peel it off the crystal", "method": {"name": "r²SCAN+rVV10, with HSE06 for the gap that is marked so", "program": "dft", "known_error": "Layers with moments or a Hubbard U are all but untested against measurement, and in our tests of r²SCAN+rVV10 on others its exfoliation energies lay within the wide scatter of measurements for three crystals and 35% under the one measurement for a fourth, the gaps of 11 monolayers were on average a fifth narrower than tunnelling spectra give on a substrate (which itself narrows them), and the ionisation energies of three dichalcogenides were within 0.15 eV of the usual values on a substrate, so that with the narrow gaps their affinities came out 0.4 to 0.6 eV too large, while wide-gap BN's ionisation energy was 1.5 eV too small. Those tests were all without HSE06."}, "notes": ["X lies along the layer's a, and Y along its b.", "Here k is in the reciprocal vectors of the layer's cell.", "The layer's other figures leave out spin–orbit coupling.", "The free layer keeps the order of spins that it has within the crystal, and no other was tried.", "The shortest contact between the crystal's layers is Se–Se.", "The layer was relaxed with about 14 Å of vacuum between its images, keeping its symmetry, and wasn't tested for distortions or unstable vibrations. Its cell is converged to about 0.3% by its stress, with any steps made between relaxations in fixed cells.", "The space group and the ground state are the bulk crystal's, as are the sizes of the errors in the later notes, though their warnings about the method hold for the layer too.", "The remaining notes are on the crystal's structure and ground state.", "A non-collinear magnetic order, of which none was calculated, may be lower.", "r²SCAN+rVV10 can give a metal moments that are too large, or that the real one lacks, and can choose the wrong order."], "caution": "Some of these results are doubtful; see the notes after them.", "values": {"exfoliation_energy_meV_per_Å2": 20.6, "exfoliation_energy_meV_per_atom": 71, "layer_band_gap_eV": 0.11, "layer_gap_is_direct": null, "layer_least_direct_gap_eV": 0.15, "layer_least_direct_gap_at": "a point near Γ", "layer_band_gap_hse06_eV": 0.26, "layer_band_gap_with_spin_orbit_eV": 0.09, "layer_ionisation_energy_eV": 5.36, "layer_electron_affinity_eV": 5.25, "layer_magnetic_order": "antiferromagnetic", "layer_thickness_between_outermost_nuclei_Å": 4.09, "layer_strain_when_freed_percent": 0.0, "layer_spacing_in_the_crystal_Å": 6.32, "shortest_contact_between_layers_Å": 3.63}, "structure": {"free_layer": {"layer_group_in_its_standard_setting": "p2_1/m11", "cell": {"a": 3.51, "b": 9.862, "gamma": 90.0}, "columns": ["element", "x", "y", "height_Å", "moment_within_its_sphere_μB"], "atoms": [["Fe", 0.75, 0.8928, -0.256, -2.71], ["Fe", 0.25, 0.1072, 0.256, 2.71], ["Ta", 0.25, 0.6777, -0.25, 0.3], ["Ta", 0.75, 0.3223, 0.25, -0.3], ["Se", 0.75, 0.736, -2.043, -0.01], ["Se", 0.75, 0.1119, -1.399, 0.02], ["Se", 0.25, 0.4324, -1.377, 0.01], ["Se", 0.75, 0.5676, 1.377, -0.01], ["Se", 0.25, 0.8881, 1.399, -0.02], ["Se", 0.25, 0.264, 2.043, 0.01]], "relaxed_in": "r²SCAN+rVV10"}, "bulk_crystal": {"cell": {"a": 6.998, "b": 3.51, "c": 9.862, "beta": 115.47}, "sites": [["Fe", "2e", 0.04, 0.25, 0.4051], ["Ta", "2e", 0.9627, 0.25, 0.812], ["Se", "2e", 0.2211, 0.25, 0.6794], ["Se", "2e", 0.3206, 0.25, 0.3326], ["Se", "2e", 0.7788, 0.25, 0.0001]], "relaxed_in": "r²SCAN+rVV10", "starting_structure": "a calculated one, made by putting other elements into a structure from the Materials Project or the Crystallography Open Database and relaxing it with the learned potential PET-OMat"}}, "ground_state": {"method": "r²SCAN+rVV10", "program": "dft", "energy_above_hull_meV_per_atom": 11, "magnetic_order": "antiferromagnetic"}, "notes_on_the_results": {"notes": ["The layer's gap comes out indirect, with its valence top at a point near k = (0.07, 0.5) and its conduction bottom at a point 0.1 of the way from Γ to X, but by under 0.1 eV, too little for the method to settle.", "In HSE06, by the DFT code, at the same positions and without spin–orbit coupling, the layer's gap is 0.26 eV. The crystal's gap in HSE06 is zero.", "In the DFT code's r²SCAN+rVV10, the layer's gap is 0.09 eV with spin–orbit coupling and 0.11 eV without. The gaps alone don't show whether it has inverted the bands. The run with the coupling was started with the spins along the layer's normal.", "Another pattern of opposed spins may be lower in the crystal.", "r²SCAN can give a metal moments that the real one lacks, so the layer's may be false, and so may the gap that it has with them.", "The remaining notes are on the crystal's structure and ground state.", "The ground state's bands, in r²SCAN+rVV10, touch or overlap only slightly, and that functional can close a real gap."]}, "run_times": {"this_property": ["r²SCAN+rVV10 single point, 2 runs (10 atoms, 1,056 k-points, spin-polarised): 6 to 9 s each on one H100 GPU.", "r²SCAN+rVV10 single point (10 atoms, 96 k-points, spin-polarised, cell with vacuum): 2.7 min on 4 vCPUs (Intel Xeon 6975P-C).", "r²SCAN+rVV10 single point, 6 runs (10 atoms, spin-polarised): from 16 s (36 k-points, cell with vacuum) to 2.9 min (1,056 k-points) on 16 vCPUs, summing to 8.6 min.", "r²SCAN+rVV10 relaxation in a fixed cell, 2 runs (10 atoms, 96 k-points, spin-polarised, cell with vacuum, 5 steps): 38 to 74 s each on 16 vCPUs.", "r²SCAN+rVV10 relaxation in a fixed cell (10 atoms, 96 k-points, spin-polarised, cell with vacuum, 6 steps): 5 s on one H100 GPU.", "r²SCAN+rVV10 single point with band energies, 9 runs (10 atoms, spin-polarised, cell with vacuum): from 16 s (36 k-points, bands at 1 k-point) to 59 s (36 k-points, bands at 65 k-points) on 16 vCPUs (AMD EPYC), summing to 5.8 min.", "HSE06 single point with band energies, 4 runs (10 atoms, 18 k-points, spin-polarised, cell with vacuum): from 59 s (bands at 4 k-points) to 85 s (bands at 12 k-points) on 32 vCPUs (AMD EPYC), summing to 4.9 min.", "HSE06 single point with band energies, 2 runs (10 atoms, 70 k-points, bands at 5 k-points, spin-polarised): 1.7 to 2.8 min each on 16 vCPUs (AMD EPYC).", "PBEsol+U single point, 6 runs (10 atoms, 6 k-points, spin-polarised, cell with vacuum): 11 to 23 s each on 4 vCPUs (AMD EPYC), summing to 99 s.", "PBEsol+U search for the lowest filling of the orbitals, 2 runs (10 atoms, spin-polarised, light settings): 18 s (12 k-points) and 44 s (6 k-points, cell with vacuum) on 4 vCPUs.", "PBEsol+U single point, 6 runs (10 atoms, 12 k-points, spin-polarised): 6 to 24 s each on 4 vCPUs, summing to 86 s.", "r²SCAN+rVV10+SOC single point with band energies, 2 runs (10 atoms, 20 k-points, cell with vacuum): 43 s (with a search for the band edges over many further k-points) and 52 s (bands at 17 k-points) on 16 vCPUs (AMD EPYC).", "Together these used 9.0 vCPU-hours and 20 s of an H100."]}}